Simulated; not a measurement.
{"formula": "C14H15BrO", "space_group": "P2_1", "property": "relaxed structure and formation energy", "method": {"name": "r²SCAN+rVV10", "program": "dft", "known_error": "On molecular and organic crystals with hydrogen in our tests, none with a Hubbard U, it put 14 formation energies 0.1 eV per atom below their measured enthalpies, and made volumes 5% too small, on average. Its competing phases and elements may have used any of our builds. Put on one zero, their energies agreed within 0.13 meV per atom in nine of ten, but about one magnetic run in fifty ended in another state."}, "notes": ["The hull is built from a list of measured and predicted phases of these elements, in the same method. Most of those were relaxed by a learned potential and then loosely by DFT, which in a few left the potential's cell as it was.", "The formation energy leaves out zero-point energy, which matters with so much hydrogen.", "The cohesive energy is relative to free atoms, and not to free molecules.", "An organic compound can lie far above the hull and still keep, since its bonds change only over high barriers.", "The groups are judged by their atoms' distances, and leave out bonds to metals.", "A label such as C1 counts that element's sites, in the structure's order.", "The formation energy is relative to graphite, H₂ molecules, O₂ molecules and solid Br₂.", "Our list of phases has no other structure of this formula, so none was compared.", "In a crystal of molecules, the gap in r²SCAN+rVV10 was typically 35 to 45% narrower than by G₀W₀ in our tests."], "structure": {"cell": {"a": 6.111, "b": 7.554, "c": 12.719, "beta": 98.12}, "sites": [["C", "2a", 0.0012, 0, 0.3976], ["C", "2a", 0.0534, 0.0098, 0.5076], ["C", "2a", 0.1006, 0.918, 0.2143], ["C", "2a", 0.1404, 0.254, 0.1865], ["C", "2a", 0.1494, 0.423, 0.8255], ["C", "2a", 0.1491, 0.9282, 0.335], ["C", "2a", 0.1862, 0.7434, 0.1796], ["C", "2a", 0.2255, 0.0704, 0.1658], ["C", "2a", 0.2252, 0.0413, 0.0471], ["C", "2a", 0.2556, 0.945, 0.5556], ["C", "2a", 0.2918, 0.7207, 0.0949], ["C", "2a", 0.3193, 0.866, 0.0221], ["C", "2a", 0.3531, 0.8672, 0.3861], ["C", "2a", 0.4074, 0.8736, 0.4958], ["H", "2a", 0.063, 0.5671, 0.4452], ["H", "2a", 0.0297, 0.7727, 0.8512], ["H", "2a", 0.0561, 0.0471, 0.0046], ["H", "2a", 0.1579, 0.5503, 0.6385], ["H", "2a", 0.1462, 0.2801, 0.2713], ["H", "2a", 0.1555, 0.6289, 0.2274], ["H", "2a", 0.1806, 0.4065, 0.9115], ["H", "2a", 0.2225, 0.5487, 0.8066], ["H", "2a", 0.2338, 0.3155, 0.7901], ["H", "2a", 0.2444, 0.3516, 0.1543], ["H", "2a", 0.3188, 0.1456, 0.0143], ["H", "2a", 0.3539, 0.5917, 0.0753], ["H", "2a", 0.3979, 0.062, 0.2039], ["H", "2a", 0.4719, 0.8109, 0.3395], ["H", "2a", 0.4354, 0.3225, 0.4661], ["O", "2a", 0.4073, 0.8431, 0.9419], ["Br", "2a", 0.3245, 0.9482, 0.706]], "relaxed_in": "r²SCAN+rVV10", "before_relaxation": {"source": "a measured one from the Crystallography Open Database", "space_group": "P2_1", "cell": {"a": 6.24, "b": 7.706, "c": 12.861, "beta": 98.02}, "sites": [["C", "2a", 0.0079, 0, 0.3998], ["C", "2a", 0.0606, 0.0094, 0.5075], ["C", "2a", 0.1017, 0.9193, 0.217], ["C", "2a", 0.1386, 0.2486, 0.1885], ["C", "2a", 0.1438, 0.4239, 0.8222], ["C", "2a", 0.1497, 0.928, 0.3367], ["C", "2a", 0.1852, 0.7479, 0.1803], ["C", "2a", 0.2222, 0.0698, 0.1692], ["C", "2a", 0.2257, 0.0436, 0.0517], ["C", "2a", 0.2558, 0.9458, 0.5548], ["C", "2a", 0.2872, 0.7271, 0.0974], ["C", "2a", 0.3177, 0.8711, 0.0265], ["C", "2a", 0.3479, 0.8658, 0.3865], ["C", "2a", 0.4022, 0.8724, 0.495], ["H", "2a", 0.027, 0.5551, 0.445], ["H", "2a", 0.032, 0.7691, 0.855], ["H", "2a", 0.076, 0.0441, 0.017], ["H", "2a", 0.128, 0.5441, 0.638], ["H", "2a", 0.135, 0.2701, 0.238], ["H", "2a", 0.166, 0.6601, 0.216], ["H", "2a", 0.173, 0.4061, 0.905], ["H", "2a", 0.197, 0.5241, 0.804], ["H", "2a", 0.233, 0.3271, 0.795], ["H", "2a", 0.241, 0.3391, 0.154], ["H", "2a", 0.31, 0.1271, 0.02], ["H", "2a", 0.337, 0.6161, 0.071], ["H", "2a", 0.378, 0.0681, 0.198], ["H", "2a", 0.441, 0.8061, 0.336], ["H", "2a", 0.469, 0.3281, 0.47], ["O", "2a", 0.4062, 0.8498, 0.9481], ["Br", "2a", 0.3254, 0.9501, 0.7034]]}}, "values": {"formation_energy_eV_per_atom": -0.097, "energy_above_hull_meV_per_atom": 161, "cohesive_energy_eV_per_atom": 4.85, "band_gap_eV": 3.18, "gap_is_direct": false, "least_direct_gap_eV": 3.23, "density_g_per_cm3": 1.6, "volume_Å3_per_atom": 9.38, "magnetic_order": "none", "covalent_groups_of_non_metals_per_formula_unit": {"C14H15BrO": 1}, "dimensions_of_bonding": 0, "is_polar": true, "nearest_neighbours_Å": {"C–H": 1.08, "C–O": 1.23, "C–C": 1.34, "C–Br": 1.9}, "neighbours": {"C1, C2, C11, C13 and C14": "1 H at 1.08 to 1.09 Å and 2 C at 1.34 to 1.46 Å (C–C–C 119 to 122°)", "C3": "4 C at 1.51 to 1.56 Å", "C4 and C5": "3 H at 1.09 Å and 1 C at 1.52 to 1.54 Å", "C6": "3 C (2 at 1.40 and 1 at 1.52 Å)", "C7": "1 H at 1.09 Å and 2 C at 1.34 and 1.51 Å (C–C–C 125°)", "C8": "1 H at 1.10 Å and 3 C (1 at 1.52, 1 at 1.53 and 1 at 1.56 Å)", "C9": "2 H at 1.09 and 1.10 Å (107° apart) and 2 C at 1.50 and 1.53 Å (C–C–C 113°)", "C10": "2 C at 1.39 Å (121° apart) and 1 Br at 1.90 Å", "C12": "1 O at 1.23 Å and 2 C at 1.46 and 1.50 Å", "H1, H2, H3, H4, H5, H6, H7, H8, H9, H10, H11, H12, H13, H14 and H15": "1 C at 1.08 to 1.10 Å", "O": "1 C at 1.23 Å", "Br": "1 C at 1.90 Å"}, "lowest_mixture_of_other_formulas": [{"formula": "CH4", "space_group": "I-43m", "share_of_atoms": 0.484, "formation_energy_eV_per_atom": -0.258, "structure_is_from": "the Materials Project"}, {"formula": "C", "share_of_atoms": 0.355}, {"formula": "(H3O)Br", "space_group": "R3m", "share_of_atoms": 0.161, "formation_energy_eV_per_atom": -0.827, "structure_is_from": "the Materials Project"}], "energy_above_that_mixture_meV_per_atom": 161}, "measured": ["The calculation began from the structure of COD 1503068 (Yang and Carter, Organic letters, 2010, doi:10.1021/ol1011955)."], "notes_on_the_results": {"notes": ["DFT reaches this structure both by itself and after a learned potential has taken the relaxation's first steps. No distortion of lower symmetry was looked for, except any that an order of spins or orbitals brings, so the crystal may be unstable against one.", "Its volume ends 5% smaller than in the measured structure from which it began. The calculation leaves out thermal and zero-point expansion.", "The strongest bonds, judged by their lengths, form separate C₁₄H₁₅OBr groups, and the shortest contact between those is H–H at 2.22 Å. Between atoms other than H it is O–Br at 3.08 Å.", "No moments survive from a start with parallel spins.", "The band gap is indirect, from the zone-boundary point k = (0.5, 0, −0.5) to Γ. The least direct gap lies at Γ. Here k is in the reciprocal axes of the conventional cell."]}, "run_times": {"relaxation_and_ground_state": ["The learned potential PET-MAD, first guess at the structure, which DFT may not use (62 atoms): 38 s on 4 vCPUs (AMD EPYC).", "r²SCAN+rVV10 single point, 2 runs (62 atoms, 16 k-points, spin-polarised): 18 to 20 s each on 16 vCPUs (AMD EPYC).", "r²SCAN+rVV10 relaxation, 4 runs (62 atoms): from 22 s (12 k-points, 7 steps) to 42 s (16 k-points, 13 steps) on 16 vCPUs (AMD EPYC), summing to 2.0 min.", "r²SCAN+rVV10 single point with band energies, 2 runs (62 atoms, 16 k-points): 12 s (bands at 10 k-points) and 25 s (bands at 55 k-points) on 16 vCPUs (AMD EPYC).", "Together these used 55 vCPU-minutes."]}}